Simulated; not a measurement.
{"series": "Core levels of the products of the adsorption of H2S and the thiols, RSH, on bare monoclinic HfO₂(-111)", "what_changes": "the group R", "about": "These values are gathered from the members' own records, and the series may have further members that aren't given here. A pair of members is compared in the methods that have both. The methods disagree on it if two put it in opposite orders, each by more than any stated margin, and it's otherwise too close to tell if one is within that margin. Signs are counted likewise. A percentage is null where the mean size is within the margin. Agreement between methods doesn't show that they're right.", "quantities": [{"quantity": "S 2p3/2 binding energy from the clean face's vacuum level, in eV", "methods_and_checks": ["Plane-wave PAW DFT in VASP 6.6.1, as the difference of total energies with and without a core hole, corrected on a surface for the hole's periodic images. Each functional takes the same structure, which r²SCAN+rVV10 in our DFT code relaxed, mostly from a learned potential's proposal. Each element's binding energies are tied to one measured line, so the functionals' agreement on their size shows little, and it's their changes between members that test them. The runs have a frozen core, and on our test molecules r²SCAN's 2p shifts of Al, Si, P and S were on average 6 to 7% larger than all-electron PySCF's, by up to 0.6 eV, and some metals' were off by as large a share or more. A small shift whose initial- and final-state parts nearly cancel can be off by a larger one. A member with unlike atoms of an element gives the sort that its note names. Unless the quantity names an element, that atom can be of another element from one member to the next, as the one that binds comes first. Outside metals each face has its own zero, its vacuum level, so a change of binding energy between faces includes that of their potentials, and spectra wouldn't show it as it stands. Members can differ in their site and coverage, and their own records have the known errors."], "members": [{"member": "H2S", "note": "2p3/2 of S in SH, bonded to H, and to Hf of the surface; its sort is unchecked against measurements", "r²SCAN": 166.77, "HSE06": 166.78, "PBEsol": 166.85}, {"member": "MeSH", "note": "2p3/2 of S in CH3S, bonded to C, and to 2 Hf of the surface; its sort is unchecked against measurements", "r²SCAN": 166.78, "HSE06": 166.8, "PBEsol": 166.92}, {"member": "EtSH", "note": "2p3/2 of S in C2H5S, bonded to C, and to Hf of the surface; its sort is unchecked against measurements", "r²SCAN": 166.48, "HSE06": 166.5, "PBEsol": 166.63}], "agreement": {"margin": 0.1, "all methods": {"on_each_member's_sign": {"agree": 3, "disagree": 0}, "on_each_pair's_order": {"agree": 2, "disagree": 0, "too_close_to_tell": 1}}, "HSE06 against r²SCAN": {"on_each_member's_sign": {"agree": 3, "disagree": 0}, "on_each_pair's_order": {"agree": 2, "disagree": 0, "too_close_to_tell": 1}, "mean_difference": 0.0167, "mean_absolute_difference_as_percent_of_the_mean_size": 0.0, "mean_absolute_difference_in_changes_between_members_as_percent_of_their_mean_size": 3.3}, "PBEsol against r²SCAN": {"on_each_member's_sign": {"agree": 3, "disagree": 0}, "on_each_pair's_order": {"agree": 2, "disagree": 0, "too_close_to_tell": 1}, "mean_difference": 0.123, "mean_absolute_difference_as_percent_of_the_mean_size": 0.1, "mean_absolute_difference_in_changes_between_members_as_percent_of_their_mean_size": 23.3}}}, {"quantity": "shift of the named atom's line from the free molecule's, in eV", "methods_and_checks": ["Plane-wave PAW DFT in VASP 6.6.1, as the difference of total energies with and without a core hole, corrected on a surface for the hole's periodic images. Each functional takes the same structure, which r²SCAN+rVV10 in our DFT code relaxed, mostly from a learned potential's proposal. Each element's binding energies are tied to one measured line, so the functionals' agreement on their size shows little, and it's their changes between members that test them. The runs have a frozen core, and on our test molecules r²SCAN's 2p shifts of Al, Si, P and S were on average 6 to 7% larger than all-electron PySCF's, by up to 0.6 eV, and some metals' were off by as large a share or more. A small shift whose initial- and final-state parts nearly cancel can be off by a larger one. A member with unlike atoms of an element gives the sort that its note names. Unless the quantity names an element, that atom can be of another element from one member to the next, as the one that binds comes first. Outside metals each face has its own zero, its vacuum level, so a change of binding energy between faces includes that of their potentials, and spectra wouldn't show it as it stands. Members can differ in their site and coverage, and their own records have the known errors."], "members": [{"member": "H2S", "note": "2p3/2 of S in SH, bonded to H, and to Hf of the surface; counted from free H2S's S bonded to 2 H; its sort is unchecked against measurements", "r²SCAN": -3.43, "HSE06": -3.42, "PBEsol": -3.35}, {"member": "MeSH", "note": "2p3/2 of S in CH3S, bonded to C, and to 2 Hf of the surface; counted from free MeSH's S bonded to H and C; its sort is unchecked against measurements", "r²SCAN": -2.68, "HSE06": -2.67, "PBEsol": -2.58}, {"member": "EtSH", "note": "2p3/2 of S in C2H5S, bonded to C, and to Hf of the surface; counted from free EtSH's S bonded to H and C; its sort is unchecked against measurements", "r²SCAN": -2.7, "HSE06": -2.7, "PBEsol": -2.59}], "agreement": {"margin": 0.1, "all methods": {"on_each_member's_sign": {"agree": 3, "disagree": 0}, "on_each_pair's_order": {"agree": 2, "disagree": 0, "too_close_to_tell": 1}}, "HSE06 against r²SCAN": {"on_each_member's_sign": {"agree": 3, "disagree": 0}, "on_each_pair's_order": {"agree": 2, "disagree": 0, "too_close_to_tell": 1}, "mean_difference": 0.00667, "mean_absolute_difference_as_percent_of_the_mean_size": 0.2, "mean_absolute_difference_in_changes_between_members_as_percent_of_their_mean_size": 1.3}, "PBEsol against r²SCAN": {"on_each_member's_sign": {"agree": 3, "disagree": 0}, "on_each_pair's_order": {"agree": 2, "disagree": 0, "too_close_to_tell": 1}, "mean_difference": 0.0967, "mean_absolute_difference_as_percent_of_the_mean_size": 3.3, "mean_absolute_difference_in_changes_between_members_as_percent_of_their_mean_size": 4.0}}}, {"quantity": "shift from the substrate's own line, of a surface atom that the species has changed, in eV", "methods_and_checks": ["Plane-wave PAW DFT in VASP 6.6.1, as the difference of total energies with and without a core hole, corrected on a surface for the hole's periodic images. Each functional takes the same structure, which r²SCAN+rVV10 in our DFT code relaxed, mostly from a learned potential's proposal. Each element's binding energies are tied to one measured line, so the functionals' agreement on their size shows little, and it's their changes between members that test them. The runs have a frozen core, and on our test molecules r²SCAN's 2p shifts of Al, Si, P and S were on average 6 to 7% larger than all-electron PySCF's, by up to 0.6 eV, and some metals' were off by as large a share or more. A small shift whose initial- and final-state parts nearly cancel can be off by a larger one. A member with unlike atoms of an element gives the sort that its note names. Unless the quantity names an element, that atom can be of another element from one member to the next, as the one that binds comes first. Outside metals each face has its own zero, its vacuum level, so a change of binding energy between faces includes that of their potentials, and spectra wouldn't show it as it stands. Members can differ in their site and coverage, and their own records have the known errors."], "members": [{"member": "H2S", "note": "4f7/2 of surface Hf bonded to 6 O, and to S of the species; its sort is unchecked against measurements", "r²SCAN": -0.11, "HSE06": -0.11, "PBEsol": -0.1}, {"member": "MeSH", "note": "4f7/2 of surface Hf bonded to 6 O, and to S of the species; its sort is unchecked against measurements", "r²SCAN": -0.12, "HSE06": -0.12, "PBEsol": -0.11}, {"member": "EtSH", "note": "4f7/2 of surface Hf bonded to 6 O, and to S of the species; its sort is unchecked against measurements", "r²SCAN": -0.19, "HSE06": -0.18, "PBEsol": -0.17}], "agreement": {"margin": 0.1, "all methods": {"on_each_member's_sign": {"agree": 2, "disagree": 0, "too_close_to_tell": 1}, "on_each_pair's_order": {"agree": 0, "disagree": 0, "too_close_to_tell": 3}}, "HSE06 against r²SCAN": {"on_each_member's_sign": {"agree": 3, "disagree": 0}, "on_each_pair's_order": {"agree": 0, "disagree": 0, "too_close_to_tell": 3}, "mean_difference": 0.00333, "mean_absolute_difference_as_percent_of_the_mean_size": 2.4, "mean_absolute_difference_in_changes_between_members_as_percent_of_their_mean_size": null}, "PBEsol against r²SCAN": {"on_each_member's_sign": {"agree": 2, "disagree": 0, "too_close_to_tell": 1}, "on_each_pair's_order": {"agree": 0, "disagree": 0, "too_close_to_tell": 3}, "mean_difference": 0.0133, "mean_absolute_difference_as_percent_of_the_mean_size": 9.5, "mean_absolute_difference_in_changes_between_members_as_percent_of_their_mean_size": null}}}, {"quantity": "C 1s binding energy from the clean face's vacuum level, in eV", "methods_and_checks": ["Plane-wave PAW DFT in VASP 6.6.1, as the difference of total energies with and without a core hole, corrected on a surface for the hole's periodic images. Each functional takes the same structure, which r²SCAN+rVV10 in our DFT code relaxed, mostly from a learned potential's proposal. Each element's binding energies are tied to one measured line, so the functionals' agreement on their size shows little, and it's their changes between members that test them. The runs have a frozen core, and on our test molecules r²SCAN's 2p shifts of Al, Si, P and S were on average 6 to 7% larger than all-electron PySCF's, by up to 0.6 eV, and some metals' were off by as large a share or more. A small shift whose initial- and final-state parts nearly cancel can be off by a larger one. A member with unlike atoms of an element gives the sort that its note names. Unless the quantity names an element, that atom can be of another element from one member to the next, as the one that binds comes first. Outside metals each face has its own zero, its vacuum level, so a change of binding energy between faces includes that of their potentials, and spectra wouldn't show it as it stands. Members can differ in their site and coverage, and their own records have the known errors."], "members": [{"member": "MeSH", "note": "1s of C in CH3S, bonded to 3 H and S; its sort is unchecked against measurements", "r²SCAN": 290.15, "HSE06": 290.16, "PBEsol": 290.12}, {"member": "EtSH", "note": "1s of C in C2H5S, bonded to 2 H, C and S; its sort is unchecked against measurements", "r²SCAN": 290.09, "HSE06": 290.11, "PBEsol": 290.11}], "agreement": {"margin": 0.1, "all methods": {"on_each_member's_sign": {"agree": 2, "disagree": 0}, "on_each_pair's_order": {"agree": 0, "disagree": 0, "too_close_to_tell": 1}}, "HSE06 against r²SCAN": {"on_each_member's_sign": {"agree": 2, "disagree": 0}, "on_each_pair's_order": {"agree": 0, "disagree": 0, "too_close_to_tell": 1}, "mean_difference": 0.015, "mean_absolute_difference_as_percent_of_the_mean_size": 0.0, "mean_absolute_difference_in_changes_between_members_as_percent_of_their_mean_size": null}, "PBEsol against r²SCAN": {"on_each_member's_sign": {"agree": 2, "disagree": 0}, "on_each_pair's_order": {"agree": 0, "disagree": 0, "too_close_to_tell": 1}, "mean_difference": -0.005, "mean_absolute_difference_as_percent_of_the_mean_size": 0.0, "mean_absolute_difference_in_changes_between_members_as_percent_of_their_mean_size": null}}}]}